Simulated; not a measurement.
{"formula": "Ca2CdSb2", "space_group": "Cmc2_1", "property": "orbital make-up of the electronic states", "method": {"name": "r²SCAN+rVV10, with Löwdin's projections of the states", "program": "our DFT code", "known_error": "In our tests on 61 crystals, our DFT code and VASP agreed within 0.05 eV on a centre and 1 point on a share nine times in ten, but another choice of orbitals often changes a share by 10 to 60% of itself, and typically moves a centre by 0.1 eV, or by 0.3 for an early metal's d and 0.7 for a metal's p."}, "notes": ["Our DFT code projects the states on free atoms' orbitals, made orthogonal by Löwdin's method, and our own script averages over energy, so counts and shares are approximate.", "A shell's centre is the mean energy of the middle 80% of its filled states, over all its element's atoms, and its marks are the means around their 10% and 90% points. Its count includes its share of the bonds, so a formally empty shell has one too.", "In our tests against measurement (in arXiv:1505.05245 and arXiv:2007.11150), r²SCAN put the d states of Zn and Cd 1.6 to 3.2 eV too high.", "Energies are from the valence-band top, and states are counted down to −17 eV. A shell may have gaps between its marks, so its centre is a mean and needn't be a level. Weight in a distant band can pull a mark far out, and the centre too.", "The shares of the highest filled and the lowest empty state are means over any states that are degenerate with them. Those within 0.3 eV can differ, since a flatter band nearby can outweigh that state.", "The rest of the states lies in shells that aren't named, such as most elements' outer s, or in no orbital, as between the atoms. Most metals' empty p shells aren't projected on, so their neighbours' counts and shares take in part of that weight.", "The empty d shell of Ca is projected on for the shares, and not for the counts.", "The d shell of Ca is wide enough to take in part of the neighbours' states, so its weight in the filled states can be too high.", "These states are calculated without spin–orbit coupling, which would split Sb 5p.", "The remaining notes are on the crystal's structure and ground state.", "Without spin–orbit coupling, a narrow gap in r²SCAN+rVV10 of a compound of Sb, Te, Hg or Tl can be too wide as well as too narrow.", "With spin–orbit coupling a gap in r²SCAN+rVV10 is usually too narrow, so it needn't be nearer the real one than the gap without."], "values": {"filled_shells": {"Cd 4d": {"electrons_per_atom": 10.0, "centre_eV": -9.32, "lower_mark_eV": -10.0, "upper_mark_eV": -8.6}, "Sb 5s": {"electrons_per_atom": 1.8, "centre_eV": -9.24, "lower_mark_eV": -10.1, "upper_mark_eV": -6.7}, "Sb 5p": {"electrons_per_atom": 4.8, "centre_eV": -2.18, "lower_mark_eV": -4.2, "upper_mark_eV": -1.0}}, "shares_within_0.3_eV_of_the_valence_band_top_percent": {"Sb 5p": 84, "Ca 3d": 12, "Cd 4d": 1, "the rest": 3}, "shares_within_0.3_eV_of_the_conduction_band_bottom_percent": {"Ca 3d": 67, "Sb 5p": 7, "Sb 5s": 1, "the rest": 24}, "shares_of_the_highest_filled_state_percent": {"Sb 5p": 90, "Ca 3d": 7, "Cd 4d": 1, "the rest": 2}, "shares_of_the_lowest_empty_state_percent": {"Ca 3d": 67, "Sb 5p": 4, "Sb 5s": 2, "Cd 4d": 1, "the rest": 26}}, "structure": {"cell": {"a": 4.619, "b": 17.438, "c": 7.27}, "sites": [["Ca", "4a", 0, 0.0228, 0], ["Ca", "4a", 0, 0.1979, 0.3152], ["Cd", "4a", 0, 0.4017, 0.1719], ["Sb", "4a", 0, 0.1786, 0.7859], ["Sb", "4a", 0, 0.4327, 0.7797]], "relaxed_in": "r²SCAN+rVV10", "starting_structure": "a calculated one from the Open Quantum Materials Database"}, "ground_state": {"method": "r²SCAN+rVV10", "program": "our DFT code", "energy_above_hull_meV_per_atom": 0, "magnetic_order": "none"}, "run_times": {"this_property": ["Our DFT code, r²SCAN+rVV10 single point with density of states, 2 runs (10 atoms, 196 k-points, 1,352-point k-mesh for the density of states): 2.0 to 3.1 min each on 16 vCPUs (Intel Xeon).", "Of these, the runs added for the analysis of the shells (methods run: r²SCAN+rVV10) used 31 vCPU-minutes.", "Of these, the runs added for the analysis of the band edges (methods run: r²SCAN+rVV10) used 49 vCPU-minutes.", "A calculation may also rest on runs that weren't added for it."]}}